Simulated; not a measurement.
{"formula": "Ag3Sn2Si3P6", "space_group": "I-43m", "property": "Mössbauer parameters", "of": {"nucleus": "119Sn"}, "method": {"name": "r²SCAN", "program": "dft", "known_error": "In our tests its isomer shifts missed 27 measured ones by 0.12 mm/s on average, and its splittings were typically a quarter off, and too large for tin(II)."}, "notes": ["The parameters are for atoms at rest. Velocities are for the γ ray of 23.87 keV. The splitting has the sign of eQVzz, for the excited level's tabulated quadrupole moment Q of −132 mb (Stone, IAEA, INDC(NDS)-0833, 2021).", "The isomer shift is against CaSnO₃ or SnO₂, from the density at the nucleus by a straight line that is fitted to the measured shifts of 27 sites. How well it ranks similar crystals hasn't been tested.", "Spin–orbit coupling is left out, which can move the gradients at and beside Sn. In our tests it moved some heavy elements' by next to nothing, and Bi's in Bi₂Se₃ by over half."], "caution": "The crystal's structure or ground state is in some doubt; see the notes after the results.", "values": {"sites": {"Sn": {"isomer_shift_mm_per_s": 2.5, "quadrupole_splitting_mm_per_s": 1.12, "Vzz_1e21_V_per_m2": -13.5, "asymmetry": 0, "Vzz_axis": "along ⟨111⟩"}}}, "structure": {"cell": {"a": 10.407}, "sites": [["Ag", "12e", 0.1966, 0, 0], ["Sn", "8c", 0.2053, 0.2053, 0.2053], ["Si", "12d", 0.25, 0.5, 0], ["P", "24g", 0.1257, 0.1257, 0.6266]], "relaxed_in": "r²SCAN", "starting_structure": "a measured one from the Crystallography Open Database"}, "ground_state": {"method": "r²SCAN", "program": "dft", "energy_above_hull_meV_per_atom": 0, "magnetic_order": "none"}, "notes_on_the_results": {"notes": ["By Löwdin's projections, Sn's valence shell holds 1.63 s and 2.36 p electrons, of which the p orbital along the axis of Vzz holds 0.96 electrons, and the two across it 0.70 each on average. These counts move charge from anions to cations, so they compare only between sites with like neighbours, and to about 0.03 electron. In our tests such counts followed large changes of a gradient, but not always those of about 10%. In a few test crystals an s electron was worth about +3.6 mm/s of shift, and a p electron −0.4.", "The remaining notes are on the crystal's structure and ground state.", "In r²SCAN, a gap as narrow as this crystal's is often half the real one, or less."]}, "run_times": {"this_property": ["r²SCAN single point with electric field gradients (28 atoms, 4×4×4 k-mesh): 19 s on 4 vCPUs (AMD EPYC).", "r²SCAN single point (28 atoms, 4×4×4 k-mesh): 30 s on 4 vCPUs (AMD EPYC).", "Together these used 3.3 vCPU-minutes."]}}